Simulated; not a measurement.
{"formula": "Bi2W3O10(TeO3)2", "space_group": "C2/c", "property": "lattice thermal conductivity", "of": {"temperature_K": 600}, "method": {"name": "the phonons' Boltzmann equation with three-phonon, four-phonon and isotope scattering, and wave-like tunnelling between branches, on forces from r²SCAN", "program": "The DFT code, phono3py 4.13 and FourPhonon 1.3, with our own scripts for the force constants", "known_error": "In our test of r²SCAN near 300 K on 7 crystals with such strongly damped phonons, it was typically a factor of 1.4 from the measured value, and mostly too low."}, "notes": ["The crystal is taken as perfectly ordered, and any mixing of its elements on one kind of site, as in a solid solution, would usually lower the conductivity, and greatly if their masses differ widely.", "The conductivity is a mean over directions, for the perfect lattice as it is at 0 K, whether or not that survives to this temperature.", "The force constants were fitted to the forces in 70 randomly displaced supercells, with Born charges found by perturbation theory with r²SCAN.", "The strongest bonds set the cubic forces' share, which says little of a loosely held atom.", "The carriers' medians are weighted by the heat that each mode carries, and that of the free path needn't be the product of the other two. These medians follow whichever modes still carry the heat, so more scattering can raise them.", "Branches are counted from the lowest at each wavevector.", "The phonons' mesh has 90 wavevectors, and a listed mode's share of the heat is that of all its equivalent wavevectors together. The modes nearest Γ also stand for the longer waves that the mesh misses, so their shares, and those of the lowest frequencies, depend on the mesh. The four-phonon rates are sampled at random, so the lifetime and share of a mode that is scattered mostly that way can be far off.", "Tunnelling between branches is in the conductivity, and is left out of the shares of the heat and of the medians.", "An element's sites are numbered in the order in which the structure lists them.", "Wavevectors q are in the reciprocal axes of the conventional cell.", "The vibrations are calculated without spin–orbit coupling, which can shift them with such heavy atoms.", "The remaining notes are on the crystal's structure and ground state.", "With spin–orbit coupling a gap in r²SCAN is usually too narrow, so it needn't be nearer the real one than the gap without."], "caution": "Some of these results are doubtful; see the notes after them.", "values": {"conductivity_W_per_m_K": 1.0, "conductivity_by_axis_W_per_m_K": {"a": 1.1, "b": 1.1, "c": 0.97}, "principal_conductivities_W_per_m_K": [0.92, 1.1, 1.1], "isotopically_pure_conductivity_W_per_m_K": 1.0, "conductivity_in_100_nm_grains_W_per_m_K": 1.0, "conductivity_by_axis_within_one_100_nm_grain_W_per_m_K": {"a": 1.0, "b": 1.1, "c": 0.95}, "frequency_below_which_heat_is_carried_in_100_nm_grains_cm-1": {"50%": 57, "90%": 481}, "percent_of_heat_by_the_lowest_three_branches_in_100_nm_grains": 45, "lattice_thermal_diffusivity_mm2_per_s": 0.38, "isochoric_heat_capacity_MJ_per_m3_K": 2.74, "heat_carriers": {"median_free_path_nm": 1.2, "median_speed_km_per_s": 1.5, "median_lifetime_ps": 1.1, "percent_of_heat_capacity_that_carries_half_the_heat": 1.7}, "frequency_below_which_heat_is_carried_cm-1": {"50%": 48, "90%": 462}, "percent_of_heat_by_frequency_cm-1": {"0 to 100": 61, "100 to 200": 13, "200 to 300": 7, "300 to 400": 7, "400 to 500": 3, "500 to 600": 1, "600 to 700": 2, "700 to 800": 3, "over 800": 3}, "percent_of_heat_by_branch": {"1": 16, "2": 22, "3": 10, "4": 3, "5": 1, "6": 1, "7 to 138": 48}, "modes_that_carry_the_most_heat": [{"branch": 3, "at": "q = (1/3, 0, 0)", "equivalent_wavevectors": 2, "frequency_cm-1": 22, "speed_km_per_s": 3.4, "lifetime_ps": 9.2, "percent_of_heat": 5.2}, {"branch": 2, "at": "q = (1/3, 1/5, 0)", "equivalent_wavevectors": 4, "frequency_cm-1": 30, "speed_km_per_s": 2.4, "lifetime_ps": 4.7, "percent_of_heat": 4.8}, {"branch": 2, "at": "q = (1/3, 0, −1/3)", "equivalent_wavevectors": 2, "frequency_cm-1": 19, "speed_km_per_s": 2.2, "lifetime_ps": 12, "percent_of_heat": 4.5}, {"branch": 1, "at": "q = (1/3, 0, 0)", "equivalent_wavevectors": 2, "frequency_cm-1": 13, "speed_km_per_s": 2.2, "lifetime_ps": 18, "percent_of_heat": 4.1}, {"branch": 2, "at": "q = (2/3, 0, −1/3)", "equivalent_wavevectors": 2, "frequency_cm-1": 26, "speed_km_per_s": 2.6, "lifetime_ps": 5.0, "percent_of_heat": 2.2}, {"branch": 2, "at": "q = (1/3, 0, 0)", "equivalent_wavevectors": 2, "frequency_cm-1": 19, "speed_km_per_s": 2.9, "lifetime_ps": 5.4, "percent_of_heat": 2.1}, {"branch": 3, "at": "q = (1/3, 0, −1/3)", "equivalent_wavevectors": 2, "frequency_cm-1": 29, "speed_km_per_s": 3.0, "lifetime_ps": 2.3, "percent_of_heat": 1.6}, {"branch": 4, "at": "q = (0, 1/5, 0)", "equivalent_wavevectors": 2, "frequency_cm-1": 45, "speed_km_per_s": 2.8, "lifetime_ps": 1.7, "percent_of_heat": 1.5}], "heat_capacity_weighted_anharmonic_linewidth_percent_of_frequency": 6.8, "cubic_forces_at_classical_thermal_displacements_percent_of_harmonic": 20, "four_phonon_percent_of_heat_carrying_phonons_scattering": 20, "tunnelling_percent_of_conductivity": 68}, "structure": {"cell": {"a": 21.457, "b": 5.57, "c": 12.953, "beta": 124.2}, "sites": [["Bi", "8f", 0.2227, 0.1726, 0.3443], ["W", "4e", 0, 0.3605, 0.25], ["W", "8f", 0.1276, 0.145, 0.9646], ["Te", "8f", 0.0936, 0.303, 0.6555], ["O", "8f", 0.0436, 0.343, 0.8763], ["O", "8f", 0.0476, 0.1548, 0.3753], ["O", "8f", 0.0848, 0.4173, 0.2391], ["O", "8f", 0.1202, 0.111, 0.794], ["O", "8f", 0.1256, 0.0644, 0.0971], ["O", "8f", 0.1964, 0.3722, 0.0295], ["O", "8f", 0.1925, 0.3943, 0.7183], ["O", "8f", 0.1953, 0.1145, 0.4909]], "relaxed_in": "r²SCAN", "starting_structure": "a calculated one from the Materials Project"}, "ground_state": {"method": "r²SCAN", "program": "dft", "energy_above_hull_meV_per_atom": 0, "magnetic_order": "none"}, "notes_on_the_results": {"notes": ["The direction of the lowest principal value lies 3° from the normal to a and b.", "The conductivity would be 9% higher without four-phonon scattering, and unchanged in the relaxation-time approximation.", "Our own correction for the longest sound waves, which phono3py's mesh samples poorly, gives 4% of the conductivity.", "The grains' walls are taken to scatter every phonon. The conductivity in grains includes 0.71 W/(m K) of tunnelling, which was calculated again with the walls' scattering added to the modes' widths. The values by axis within one grain include tunnelling.", "Tunnelling isn't calculated again for the mean values without four-phonon scattering and with one isotope of each element, but is held at 0.71 W/(m K).", "By the fitted force constants, the lowest optical mode at Γ is 39 cm⁻¹, with 33% of its kinetic energy on Bi, 28% on W (21% on W1), 28% on Te and 11% on O; and the lowest mode of the waves that double the cell, at the zone-boundary point q = (1, 0, 0), is 29 cm⁻¹, with 50% of its kinetic energy on Bi, 27% on W (24% on W2) and 15% on O. Under 40 cm⁻¹ the fit can be off by tens of cm⁻¹, and can hide a weak instability. A mode can be low because its atoms are heavy, so these shares needn't show which atom is held most loosely.", "At 600 K its phonons are strongly damped. Heat then also shifts their frequencies, which is left out, and can change the value by a third or more.", "A separate calculation of its harmonic spectrum, by frozen waves, found no imaginary mode at its own wavevectors.", "The remaining notes are on the crystal's structure and ground state.", "The ground state's band edges weren't searched for again with spin–orbit coupling, so its gap with that may be too wide.", "Without spin–orbit coupling, a wide gap in r²SCAN of an oxide of Bi is typically within about 10% of the measured edge of absorption."]}, "run_times": {"this_property": ["Drawing of randomly displaced supercells: 7 s on 4 vCPUs (AMD EPYC).", "r²SCAN single point, 74 runs: from 17 s (230 atoms, 1 k-point) to 2.4 min (230 atoms, 4 k-points) on 16 vCPUs, summing to 73 min.", "r²SCAN DFPT permittivity and Born charges with their ground state (46 atoms, 24 k-points, further k-points of its own for the field's response): 56 s on 16 vCPUs (Intel Xeon).", "phono3py and FourPhonon, phonon Boltzmann transport with three-phonon scattering and randomly sampled four-phonon processes, after a fit of force constants to given forces (46 atoms, 90 three-phonon q-points): 20 min on 16 vCPUs (AMD EPYC).", "Together these used 25 vCPU-hours."]}}